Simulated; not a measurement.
{"formula": "CaFeZr2N4", "space_group": "Cmcm", "property": "altermagnetism and spin splitting", "method": {"name": "r²SCAN", "program": "dft", "known_error": "Its classing of a given order agreed with a second analysis for all 137 antiferromagnets in our tests, so it is as sure as the calculated order and structure."}, "notes": ["The remaining notes are on the crystal's structure and ground state.", "r²SCAN can give a metal moments that are too large, or that the real one lacks, and can choose the wrong order."], "caution": "The crystal's structure or ground state is in some doubt; see the notes after the results.", "structure": {"cell": {"a": 3.249, "b": 11.044, "c": 11.209}, "sites": [["Ca", "4c", 0, 0.1017, 0.25], ["Fe", "4c", 0, 0.8349, 0.25], ["Zr", "8f", 0, 0.3683, 0.0477], ["N", "4a", 0, 0, 0], ["N", "4c", 0, 0.4319, 0.25], ["N", "8f", 0, 0.2645, 0.612]], "relaxed_in": "r²SCAN", "starting_structure": "a calculated one from the Alexandria database"}, "values": {"is_altermagnet": false, "largest_spin_moment_within_a_sphere_μB": 2.77}, "ground_state": {"method": "r²SCAN", "program": "dft", "energy_above_hull_meV_per_atom": 48, "magnetic_order": "antiferromagnetic"}, "notes_on_the_results": {"notes": ["In the calculated order, spins are opposed in all of the Fe–Fe pairs at 3.25 Å. The real crystal's pattern can be another.", "It isn't an altermagnet, since a translation takes one spin's atoms to the other's, which makes the two spins' bands the same at every k-point. None of the orders that were searched is one.", "The remaining notes are on the crystal's structure and ground state.", "In its magnetic order, a distortion shifts atoms by up to 0.03 Å, which is averaged out in the structure that is given.", "Without a U, r²SCAN may turn an insulating nitride with moments into a metal: in our tests HSE06 opened a gap of over 0.3 eV in 12 of 40 such metals."]}}